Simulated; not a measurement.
{"formula": "CuScS2", "space_group": "R3m", "property": "orbital make-up of the electronic states", "method": {"name": "r²SCAN, with Löwdin's projections of the states", "program": "our DFT code", "known_error": "In our tests on 61 crystals, our DFT code and VASP agreed within 0.05 eV on a centre and 1 point on a share nine times in ten, but another choice of orbitals often changes a share by 10 to 60% of itself, and typically moves a centre by 0.1 eV, or by 0.3 for an early metal's d and 0.7 for a metal's p."}, "notes": ["Our DFT code projects the states on free atoms' orbitals, made orthogonal by Löwdin's method, and our own script averages over energy, so counts and shares are approximate.", "A shell's centre is the mean energy of the middle 80% of its filled states, over all its element's atoms, and its marks are the means around their 10% and 90% points. Its count includes its share of the bonds, so a formally empty shell has one too.", "Energies are from the valence-band top, and states are counted down to −12 eV, or −17 for Sc 3d and S 3p. A shell may have gaps between its marks, so its centre is a mean and needn't be a level. Weight in a distant band can pull a mark far out, and the centre too.", "The shares of the highest filled and the lowest empty state are means over any states that are degenerate with them. Those within 0.3 eV can differ, since a flatter band nearby can outweigh that state.", "The rest of the states lies in shells that aren't named, such as most elements' outer s, or in no orbital, as between the atoms. Most metals' empty p shells aren't projected on, so their neighbours' counts and shares take in part of that weight.", "The d shell of Sc is wide enough to take in part of the neighbours' states, so its weight in the filled states can be too high.", "The remaining notes are on the crystal's structure and ground state.", "r²SCAN puts Cu's and Ag's filled d levels too high, so such a compound's gap is typically 0.6 to 1.1 eV too narrow, and can close."], "caution": "The crystal's structure or ground state is in some doubt; see the notes after the results.", "structure": {"cell": {"a": 3.695, "c": 18.802}, "sites": [["Cu", "3a", 0, 0, 0], ["Sc", "3a", 0, 0, 0.1436], ["S", "3a", 0, 0, 0.3897], ["S", "3a", 0, 0, 0.8816]], "relaxed_in": "r²SCAN", "starting_structure": "a calculated one from the Open Quantum Materials Database"}, "values": {"filled_shells": {"Cu 3d": {"electrons_per_atom": 9.7, "centre_eV": -2.05, "lower_mark_eV": -4.1, "upper_mark_eV": -0.9}, "Sc 3d": {"electrons_per_atom": 1.7, "centre_eV": null, "lower_mark_eV": null, "upper_mark_eV": -1.2}, "S 3p": {"electrons_per_atom": 4.9, "centre_eV": -3.74, "lower_mark_eV": -5.5, "upper_mark_eV": -1.3}}, "shares_within_0.3_eV_of_the_valence_band_top_percent": {"S 3p": 50, "Cu 3d": 43, "Sc 3d": 4, "the rest": 2}, "shares_within_0.3_eV_of_the_conduction_band_bottom_percent": {"Sc 3d": 74, "S 3p": 9, "Cu 3d": 4, "the rest": 13}, "shares_of_the_highest_filled_state_percent": {"S 3p": 59, "Cu 3d": 40, "the rest": 1}, "shares_of_the_lowest_empty_state_percent": {"Sc 3d": 66, "S 3p": 10, "Cu 3d": 7, "the rest": 17}}, "ground_state": {"method": "r²SCAN", "program": "our DFT code", "energy_above_hull_meV_per_atom": 32, "magnetic_order": "none"}, "notes_on_the_results": {"notes": ["Part of Sc 3d lies far down, among the s bands, which pull its lower mark down to −9.9 eV, and can pull its centre too, which comes out at −3.55 eV, so neither is given as a value.", "The remaining notes are on the crystal's structure and ground state.", "The crystal lies 32 meV per atom above another structure of this formula, a measured one (COD 1527295) in space group P3m1."]}, "run_times": {"this_property": ["Our DFT code, r²SCAN single point with density of states (4 atoms, 9×9×9 k-mesh, 18×18×18 k-mesh for the density of states): 59 s on 4 vCPUs (Intel Xeon)."]}}